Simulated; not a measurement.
{"conductor": "Cu (fcc)", "grain_boundary": "asymmetric 52.2° boundary (3 -4 0)/(2 -11 10) (Σ75)", "guest": "C", "series": ["One C atom in each repeat of the asymmetric 52.2° boundary (3 -4 0)/(2 -11 10) (Σ75) of Cu (fcc)"], "method_of_the_energies": "Plane-wave PAW DFT in our DFT code, at 0 K, without vibrations or spin–orbit coupling. The periodic cell has 251 atoms, and two boundaries about 15 Å apart, which an inversion makes alike. r²SCAN relaxed its atoms (to 0.015 eV/Å, on a coarser mesh, and without the program's test for saddles) and its third vector. The energies are single points on a mesh of 20 k-points in the whole zone, in a single layer along the normal, with a Gaussian smearing of 0.15 eV extrapolated to none, and with the search for lower electronic states on. Those in PBEsol and RPBE are on r²SCAN's structures, scaled evenly to each method's own bulk volume. The plane waves fade out smoothly around 540 eV in r²SCAN, 510 eV in PBEsol and 510 eV in RPBE. The segregation energy is the cost of moving the guest to the boundary from the perfect crystal, so a negative one favours the boundary. In the perfect crystal the guest has the lowest of 2 forms that r²SCAN relaxed, in holes that a learned potential proposed or in an atom's place. That cell is fixed, and has 144 sites and 78 k-points. Any of the host's atoms that are gained or lost count at the bulk's energy. The clean boundary has the same cutoffs and k-points.", "method_of_the_resistance": "Landauer transmission at zero bias between two semi-infinite perfect crystals, from plane-wave PAW DFT in our DFT code, in r²SCAN, PBEsol and LAK (the meta-GGA of Lebeda, Aschebrock and Kümmel), all on one structure. The junction's potential comes from a slab of 379 atoms, with about 15 Å or more of each crystal, k-points that span 38 Å or more, a Gaussian smearing of 0.1 eV and no search for lower electronic states. Each crystal's potential comes from a bulk run of its own. The plane waves fade out smoothly around 540 eV in r²SCAN, 510 eV in PBEsol and 570 eV in LAK. The conductance per area, G, is averaged over the electrons' energies at 300 K, with the atoms at rest, and is summed over 62 inequivalent k-points in r²SCAN, on a fixed mesh of 12×10. With G₁ and G₂ the perfect crystals' ballistic conductances, the specific resistance is 1/G − (1/G₁ + 1/G₂)/2, a formula that takes the arriving electrons' directions to be randomised. 1 fΩ m² is 10⁻¹⁵ Ω m². The junction is one boundary of the periodic cell, cut midway to the next on each side, and not relaxed again. The program's second, refined self-consistent run was left out.", "structure_found_by": "The clean boundary is the lowest that r²SCAN relaxed after a search on learned potentials. The learned potential PET-MAD relaxed one C atom in each of 176 of the boundary's holes, which gave 70 unlike sites that lie within 4 Å of its plane and beside a disturbed atom. This series takes that potential's three lowest, and others spread evenly over its ranks. This one was number 50 from the lowest, and r²SCAN relaxed it, with no annealing. The guests repeat with the cell.", "tests": "For three lone O and C atoms at such boundaries in Ru and Cu, finer meshes at the boundary changed the segregation energy by at most 0.025 eV (2.5%). A finer sum over k-points, with 15 Å of each crystal in place of 11, changed the added resistance by at most 3% of itself. Thicker grains weren't tested with a guest. Without one, grains about 1.7 times as thick changed the resistance by 7% in MoSi2, by 4% in Cu and by under 2% in seven other conductors. On 15 ordered grain boundaries in 11 conductors, 25 Å of each crystal in the slab changed the resistance by at most 0.5%. As a second code, SIESTA with TBtrans repeated 21 of our smaller general boundaries and faults in PBEsol, on the same structures and by the same formula. Of those, 9 had guests, and all were drawn at random. Our DFT code's whole resistance differed from SIESTA's by a median 0.9%, and by at most 19%.", "lab_check": "We found no usable measurement of what a known amount of an impurity adds to a boundary's resistance. On elemental metals' clean boundaries this method missed its lab check, as in earlier studies, since real polycrystals resisted up to several times as much. These energies haven't been compared with measurements.", "geometry": {"chosen": "At random, from the boundaries with unlike planes on the two sides that fit a small periodic cell, are turned by over 15° and lie over 10° from a symmetric one, leaving out those near Σ3 to Σ11. It stands for a general boundary, but isn't a draw from a real film's.", "lower grain": {"plane": "(3 -4 0)", "along_x": "[4 3 1]"}, "upper grain": {"plane": "(2 -11 10)", "along_x": "[5 0 -1]"}, "disorientation_deg": 52.2, "that_smallest_equivalent_rotation's_axis_from_the_boundary's_normal_deg": 90, "sigma": 75, "largest_strain_of_either_grain_in_the_plane_percent": 0.0, "r²SCAN_lattice_constants_A": [3.576, 3.576, 3.576]}, "guests_per_nm2": 1.04, "segregation_energy_eV": {"r²SCAN": -0.3, "PBEsol": -0.29, "RPBE": -0.19}, "resistance": {"r²SCAN": {"specific_resistance_fOhm_m2": 0.301, "conductance_per_fOhm_m2": 0.864, "perfect_crystal's_ballistic_conductance_per_fOhm_m2": 1.17, "percent_of_channels_reflected": 26.0, "percent_that_must_reflect_for_want_of_a_channel_at_the_same_wavevector_of_this_cell": 3.0, "change_in_the_resistance_on_every_other_k_point_percent": -0.3}, "PBEsol": {"specific_resistance_fOhm_m2": 0.297, "conductance_per_fOhm_m2": 0.8677, "perfect_crystal's_ballistic_conductance_per_fOhm_m2": 1.17, "percent_of_channels_reflected": 25.8, "percent_that_must_reflect_for_want_of_a_channel_at_the_same_wavevector_of_this_cell": 3.0, "change_in_the_resistance_on_every_other_k_point_percent": -0.2}, "LAK": {"specific_resistance_fOhm_m2": 0.313, "conductance_per_fOhm_m2": 0.8544, "perfect_crystal's_ballistic_conductance_per_fOhm_m2": 1.17, "percent_of_channels_reflected": 26.7, "percent_that_must_reflect_for_want_of_a_channel_at_the_same_wavevector_of_this_cell": 3.0, "change_in_the_resistance_on_every_other_k_point_percent": -0.6}}, "its_range_across_methods_as_percent_of_their_mean": 5.3, "resistivity_that_one_such_boundary_across_a_line_every_10_nm_would_add_uOhm_cm": {"r²SCAN": 3.01, "PBEsol": 2.97, "LAK": 3.13}, "the_clean_boundary": {"r²SCAN_energy_J_m2": 0.93, "specific_resistance_fOhm_m2": {"r²SCAN": 0.196, "PBEsol": 0.195, "LAK": 0.202}}, "added_resistance": {"fOhm_m2": {"r²SCAN": 0.105, "PBEsol": 0.102, "LAK": 0.111}, "as_percent_of_the_clean": {"r²SCAN": 53.8, "PBEsol": 52.2, "LAK": 55.1}, "agreement": "Every method has the resistance rise.", "fOhm_m2_on_every_other_k_point": {"r²SCAN": 0.102, "PBEsol": 0.099, "LAK": 0.108}}, "the_boundary": {"about": "In r²SCAN, against the perfect crystal with as many atoms. An atom is disturbed if its dozen or so nearest neighbours lie, as a root mean square, over 0.25 Å from their places on either side. Those counts, the distances and the holes are of the host's atoms alone. A guest's neighbours reach to 1.25 times its shortest bond to another element, allowing for the atoms' sizes.", "guests": [{"height_over_the_boundary's_plane_A": -0.9, "neighbours_A": [["Cu", 1.9], ["Cu", 1.92], ["Cu", 1.92], ["Cu", 1.93], ["Cu", 2.0], ["Cu", 2.0]], "Voronoi_volume_A3": 7.5, "Bader_charge_e": -0.98}], "the_guest_in_the_bulk": {"sort": "an added atom", "neighbours_A": [["Cu", 1.9], ["Cu", 1.91], ["Cu", 1.91], ["Cu", 1.91], ["Cu", 1.91], ["Cu", 1.91]], "Voronoi_volume_A3": 6.9, "Bader_charge_e": -1.01}, "farthest_that_a_host_atom_moved_A": 0.4, "with_the_guests": {"repeat's_area_A2": 95.9, "excess_volume_A3_per_A2": 0.29, "disturbed_atoms_per_nm2": 40.7, "thickness_of_their_layer_A": 7.0, "change_in_pairs_within_3.05_A_per_nm2": {"Cu–Cu": -15.6}, "shortest_distances_A": {"Cu–Cu": {"here": 2.32, "in_the_bulk": 2.53}}, "roomiest_hole's_distance_to_its_atoms_A": {"here": 2.01, "in_the_bulk": 1.79}}, "clean": {"repeat's_area_A2": 95.9, "excess_volume_A3_per_A2": 0.21, "disturbed_atoms_per_nm2": 38.6, "thickness_of_their_layer_A": 5.9, "change_in_pairs_within_3.05_A_per_nm2": {"Cu–Cu": -10.4}, "shortest_distances_A": {"Cu–Cu": {"here": 2.29, "in_the_bulk": 2.53}}, "roomiest_hole's_distance_to_its_atoms_A": {"here": 2.0, "in_the_bulk": 1.79}}}, "structure": {"repeat_in_the_plane_A": [[9.1162, 0.0, 0.0], [2.1037, 10.5187, 0.0]], "lower_crystal": {"fills_the_heights_below_A": -0.179, "vectors_A": [[0.7012, 3.5062, 0.0], [-8.415, 3.5062, 0.0], [-2.4544, 0.4909, 0.3576]], "atoms_A": [["Cu", 0.0, 0.0, 0.0]]}, "atoms_between_A": [["Cu", 0.698, 3.491, -0.018], ["Cu", 0.0, 0.0, 0.0], ["Cu", 1.406, 7.028, 0.018], ["Cu", 8.062, 7.505, 0.344], ["Cu", 7.363, 3.996, 0.375], ["Cu", 6.649, 0.495, 0.377], ["Cu", 5.611, 7.991, 0.707], ["Cu", 4.2, 0.977, 0.717], ["Cu", 4.908, 4.494, 0.724], ["Cu", 2.451, 4.989, 1.048], ["Cu", 3.155, 8.49, 1.062], ["Cu", 1.747, 1.456, 1.063], ["Cu", 9.123, 5.48, 1.433], ["Cu", 9.803, 8.988, 1.435], ["Cu", 8.394, 1.951, 1.442], ["Cu", 6.662, 5.968, 1.787], ["Cu", 7.344, 9.454, 1.792], ["Cu", 5.951, 2.464, 1.799], ["Cu", 4.205, 6.465, 2.127], ["Cu", 4.894, 9.934, 2.149], ["Cu", 3.503, 2.948, 2.154], ["Cu", 1.035, 3.433, 2.435], ["Cu", 2.429, 10.43, 2.493], ["Cu", 1.757, 6.967, 2.513], ["Cu", 8.409, 7.443, 2.839], ["Cu", 7.733, 3.951, 2.878], ["Cu", 6.972, 0.401, 2.905], ["Cu", 4.536, 0.897, 3.201], ["Cu", 5.935, 7.91, 3.239], ["Cu", 5.275, 4.448, 3.248], ["Cu", 2.795, 4.934, 3.51], ["Cu", 2.089, 1.367, 3.547], ["Cu", 3.485, 8.407, 3.596], ["Cu", 8.724, 1.858, 3.923], ["Cu", 10.123, 8.898, 3.942], ["Cu", 9.497, 5.46, 3.945], ["Cu", 6.319, 2.422, 4.268], ["Cu", 7.045, 5.939, 4.299], ["Cu", 7.64, 9.341, 4.324], ["Cu", 4.513, 6.383, 4.64], ["Cu", 3.883, 2.909, 4.653], ["Cu", 5.195, 9.831, 4.697], ["Cu", 1.359, 3.357, 4.818], ["Cu", 2.718, 10.329, 4.974], ["Cu", 2.102, 6.95, 5.093], ["Cu", 8.133, 3.928, 5.358], ["Cu", 8.726, 7.396, 5.359], ["Cu", 7.234, 0.263, 5.448], ["Cu", 4.855, 0.82, 5.612], ["Cu", 5.764, 4.539, 5.802], ["Cu", 6.186, 7.752, 5.827], ["Cu", 3.013, 4.796, 5.934], ["Cu", 2.307, 1.352, 6.023], ["Cu", 3.816, 8.356, 6.236], ["Cu", 8.941, 1.735, 6.387], ["Cu", 9.801, 5.523, 6.516], ["Cu", 10.353, 8.861, 6.528], ["Cu", 6.662, 2.369, 6.654], ["Cu", 7.874, 9.081, 6.964], ["Cu", 4.494, 6.182, 7.13], ["C", 3.862, 1.345, 7.166], ["Cu", 1.338, 3.318, 7.167], ["Cu", 4.451, 3.247, 7.347], ["Cu", 7.698, 6.473, 7.385], ["Cu", 3.002, 10.3, 7.397], ["Cu", 5.454, 9.952, 7.463], ["Cu", 8.154, 3.99, 7.797], ["Cu", 2.262, 7.112, 7.831], ["Cu", 5.461, 0.683, 8.005], ["Cu", 7.786, 0.332, 8.201], ["Cu", 5.824, 7.753, 8.366], ["Cu", 2.691, 4.775, 8.368], ["Cu", 6.039, 5.065, 8.593], ["Cu", 2.796, 1.985, 8.601], ["Cu", 9.282, 8.212, 8.76], ["Cu", 6.427, 2.662, 9.012], ["Cu", 9.562, 5.699, 9.023], ["Cu", 3.667, 8.783, 9.201], ["Cu", 0.793, 3.247, 9.468], ["Cu", 1.011, 0.756, 9.514], ["Cu", 4.056, 6.327, 9.588], ["Cu", 7.193, 9.368, 9.679], ["Cu", 4.305, 3.749, 9.862], ["Cu", 7.475, 6.768, 9.923], ["Cu", 4.641, 1.318, 10.106], ["Cu", 7.806, 4.293, 10.265], ["Cu", 10.585, 9.734, 10.305], ["Cu", 1.876, 7.279, 10.376], ["Cu", 8.142, 1.768, 10.411], ["Cu", 2.213, 4.825, 10.761], ["Cu", 5.003, 10.32, 10.78], ["Cu", 5.432, 7.878, 10.88], ["Cu", 2.512, 2.312, 10.987], ["Cu", 5.727, 5.338, 11.151], ["Cu", 8.854, 8.312, 11.324], ["Cu", 6.442, 0.303, 11.332], ["Cu", 6.073, 2.844, 11.433], ["Cu", 9.216, 5.843, 11.575], ["Cu", 3.278, 8.843, 11.805], ["Cu", 9.526, 3.348, 11.885], ["Cu", 0.77, 0.819, 11.927], ["Cu", 3.634, 6.379, 12.055], ["Cu", 6.783, 9.398, 12.307], ["Cu", 3.957, 3.874, 12.331], ["Cu", 4.298, 1.365, 12.462], ["Cu", 7.125, 6.88, 12.481], ["Cu", 7.453, 4.395, 12.772], ["Cu", 10.26, 9.858, 12.838], ["Cu", 7.802, 1.863, 12.91], ["Cu", 1.514, 7.386, 12.928], ["Cu", 1.845, 4.897, 13.217], ["Cu", 4.659, 10.402, 13.346], ["Cu", 5.038, 7.917, 13.408], ["Cu", 2.181, 2.397, 13.424], ["Cu", 5.36, 5.422, 13.664], ["Cu", 8.517, 8.415, 13.871], ["Cu", 6.066, 0.4, 13.874], ["Cu", 5.706, 2.913, 13.89], ["Cu", 8.869, 5.927, 14.095], ["Cu", 2.92, 8.934, 14.345], ["Cu", 9.196, 3.423, 14.354], ["Cu", 0.442, 0.913, 14.399], ["Cu", 3.262, 6.444, 14.551], ["Cu", 3.597, 3.944, 14.814], ["Cu", 6.419, 9.463, 14.847], ["Cu", 3.952, 1.449, 14.915], ["Cu", 6.774, 6.954, 15.0]], "upper_crystal": {"fills_the_heights_above_A": 15.13, "vectors_A": [[9.1162, 0.0, 0.0], [2.1037, 10.5187, 0.0], [0.3506, -2.5011, 0.1192]], "atoms_A": [["Cu", 6.761, 6.956, 15.07]]}}, "run_times": ["relaxations of the guest in the boundary's holes, on the learned potential PET-MAD (251 atoms): 736 s on 32 vCPUs (Intel Xeon).", "r²SCAN relaxation of the boundary with its guest, in our DFT code (251 atoms): 14 s on one H200.", "r²SCAN single points of the grains' perfect crystals, in our DFT code, 2 runs (1 atoms): 8 to 14 s each on one H200.", "r²SCAN relaxation of the clean boundary, in our DFT code (249 atoms): 11 s on one H200.", "relaxations of the guest in the perfect crystal's holes, on the learned potential PET-MAD (145 atoms): 98 s on 32 vCPUs (AMD EPYC).", "r²SCAN relaxation of the guest in the perfect crystal, in our DFT code, 2 runs (144 to 145 atoms): 13 to 19 s each on one H200.", "r²SCAN single point of the perfect supercell, in our DFT code (144 atoms): 45 s on 16 vCPUs (AMD EPYC).", "r²SCAN single point of the guest in the perfect crystal, in our DFT code (145 atoms): 86 s on one H200.", "r²SCAN single point of the perfect supercell, in our DFT code (144 atoms): 127 s on one H200.", "PBEsol relaxation of the bulk, in our DFT code (1 atoms): 6 s on 16 vCPUs (AMD EPYC).", "PBEsol single point of the guest in the perfect crystal, in our DFT code (145 atoms): 51 s on one H200.", "PBEsol single point of the perfect supercell, in our DFT code (144 atoms): 35 s on one H200.", "RPBE relaxation of the bulk, in our DFT code (1 atoms): 6 s on 16 vCPUs (AMD EPYC).", "RPBE single point of the guest in the perfect crystal, in our DFT code (145 atoms): 93 s on one H200.", "RPBE single point of the perfect supercell, in our DFT code (144 atoms): 41 s on one H200.", "r²SCAN single point of the bicrystal with its guests, in our DFT code (251 atoms): 87 s on one H200.", "PBEsol single point of the bicrystal with its guests, in our DFT code (251 atoms): 50 s on one H200.", "PBEsol single points of the grains' perfect crystals, in our DFT code (1 atoms): 14 s on one H200.", "RPBE single point of the bicrystal with its guests, in our DFT code (251 atoms): 48 s on one H200.", "RPBE single points of the grains' perfect crystals, in our DFT code (1 atoms): 12 s on one H200.", "r²SCAN single point of the bicrystal, in our DFT code (249 atoms): 128 s on one H200.", "PBEsol single point of the bicrystal, in our DFT code (249 atoms): 43 s on one H200.", "RPBE single point of the bicrystal, in our DFT code (249 atoms): 45 s on one H200.", "r²SCAN transmission in our DFT code, 2 runs (378 to 379 atoms): 236 to 246 s each on one H200.", "PBEsol transmission in our DFT code, 2 runs (378 to 379 atoms): 222 to 226 s each on one H200.", "LAK transmission in our DFT code, 2 runs (378 to 379 atoms): 264 s each on one H200.", "r²SCAN relaxation of the boundary with its guests taken out again, in our DFT code (249 atoms): 19 s on one H200."]}